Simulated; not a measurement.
{"formula": "Hf2V3Ga", "space_group": "R-3m", "property": "magnetic ordering temperature, exchange couplings and magnons", "method": {"name": "r²SCAN linear response, with a classical Monte Carlo", "program": "The DFT code and UppASD 6.0.2"}, "notes": ["The spins are turned slightly, with all the electrons free to relax, and the energy is mapped on E = −Σ J e·e over pairs of unit vectors, so a positive J favours parallel spins.", "The model leaves out anisotropy, which can hold a collinear order against a small gain.", "The Curie–Weiss temperature is much rougher than an ordering temperature, and can have the wrong sign where couplings compete.", "A coupling's neighbours are the number of such pairs that an atom of its first site has, on average.", "The values leave out spin–orbit coupling.", "The remaining notes are on the crystal's structure and ground state.", "r²SCAN can give a metal moments that are too large, or that the real one lacks, and can choose the wrong order."], "caution": "Some of these results are doubtful; see the notes after them.", "structure": {"cell": {"a": 5.185, "c": 12.969}, "sites": [["Hf", "6c", 0, 0, 0.3753], ["V", "9d", 0.5, 0, 0.5], ["Ga", "3a", 0, 0, 0]], "relaxed_in": "r²SCAN", "starting_structure": "a calculated one from the Alexandria database"}, "values": {"curie_temperature_K": null, "mean_field_temperature_K": null, "curie_weiss_temperature_K": -171, "model_keeps_the_order": false, "magnon_bandwidth_meV": null, "mean_spins_with_what_they_induce_μB": {"V": 1.29}, "chief_couplings": [{"pair": "V–V", "distance_Å": 2.59, "neighbours": 4, "spins": "67% opposed", "J_meV": -46.4}, {"pair": "V–V", "distance_Å": 4.49, "neighbours": 4, "spins": "67% opposed", "J_meV": 7.4}, {"pair": "V–V", "distance_Å": 4.57, "neighbours": 1.33, "spins": "parallel", "J_meV": 13.9}, {"pair": "V–V", "distance_Å": 4.57, "neighbours": 2.67, "spins": "opposed", "J_meV": 10.3}, {"pair": "V–V", "distance_Å": 5.18, "neighbours": 6, "spins": "parallel", "J_meV": {"from": 3.2, "to": 5.1}}, {"pair": "V–V", "distance_Å": 5.26, "neighbours": 2.67, "spins": "parallel", "J_meV": 10.9}, {"pair": "V–V", "distance_Å": 5.26, "neighbours": 0.667, "spins": "parallel", "J_meV": -5.4}, {"pair": "V–V", "distance_Å": 5.26, "neighbours": 2.67, "spins": "parallel", "J_meV": 1.7}, {"pair": "V–V", "distance_Å": 5.86, "neighbours": 2.67, "spins": "opposed", "J_meV": 2.6}, {"pair": "V–V", "distance_Å": 5.86, "neighbours": 2.67, "spins": "parallel", "J_meV": 1.7}, {"pair": "V–V", "distance_Å": 5.86, "neighbours": 2.67, "spins": "opposed", "J_meV": 1.0}, {"pair": "V–V", "distance_Å": 7.38, "neighbours": 2, "spins": "parallel", "J_meV": -4.1}, {"pair": "V–V", "distance_Å": 7.38, "neighbours": 1.33, "spins": "parallel", "J_meV": -1.4}, {"pair": "V–V", "distance_Å": 7.38, "neighbours": 2.67, "spins": "parallel", "J_meV": 0.2}]}, "ground_state": {"method": "r²SCAN", "program": "dft", "energy_above_hull_meV_per_atom": null, "magnetic_order": "ferrimagnetic"}, "notes_on_the_results": {"notes": ["In this calculation it is a metal.", "All of one atom's couplings add up to: V +100 meV. In such a sum each counts as positive where it favours this order. The model fades them out between 12 and 24 Å, and each sum is of the faded ones, though the chief couplings are given whole. Pairs that the crystal's symmetry relates have different couplings in this order, which no Heisenberg model on a rigid lattice would give. One cause may be that the order strains the cell, so that the pairs' lengths differ from those listed by up to 0.04 Å. The couplings are therefore averaged, and then add up to: V +73.1 meV. In the model, parallel spins lie 59 meV per spin above this order, with the structure held.", "Cooled in UppASD, the model ends in a spiral or canted state, 27 meV per spin below this order. That gain is 42.1% of the cooled state's energy. In that state the V–V pairs at 2.59 Å that are parallel in this order have a mean cosine of −0.47, and the V–V pairs at 2.59 Å that are opposed in this order have a mean cosine of −0.48. That is for the averaged couplings. With those that were calculated, a small turn lowers this order's energy markedly, so a canted state or another order may lie lower.", "In a classical Monte Carlo (UppASD) the cooled state orders at 151 K, against 492 K in mean field. Since that state isn't the collinear order that was calculated, neither of its temperatures is given as a value. Couplings from small turns may not hold so far from the calculated order, so they suggest only that turning some spins would lower it. In a ferrimagnet the Curie–Weiss temperature describes only the susceptibility far above the transition, and says little about the transition itself.", "The response is on a k-mesh of 945 points, with a smearing of 0.1 eV.", "A metal's distant couplings converge slowly. In our test on 142 metals of up to 16 atoms, by the force theorem, a k-mesh 1.5 times as fine, with the couplings faded out by 36 Å, changed the mean-field temperature by a median 1%. It changed those stiffnesses and magnon speeds that we would give as values by a median 3%, and one in ten by over 14%, and it reversed the order's stability against small turns in 9 of the metals.", "The remaining notes are on the crystal's structure and ground state.", "The energy above the hull isn't given, since it didn't pass our checks.", "A non-collinear magnetic order, of which none was calculated, is likely to be lower.", "In its magnetic order, a distortion strains the crystal by up to 0.9%, which is averaged out in the structure that is given."]}, "run_times": {"this_property": ["r²SCAN single point (6 atoms, 144 k-points, spin-polarised, light settings): 12 s on 4 vCPUs (Intel Xeon).", "r²SCAN single point with exchange couplings (6 atoms, 945 k-points, spin-polarised): 15 min on 16 vCPUs (Intel Xeon).", "UppASD, classical Heisenberg Monte Carlo temperature scan with the model's ground state (3 spins and 2,595 couplings per cell, supercells of some thousands of spins): 5.0 min on 4 vCPUs (AMD EPYC).", "Together these used 4.3 vCPU-hours."]}}